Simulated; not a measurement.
{"formula": "Sr2CoN2", "space_group": "C2/m", "property": "electric field gradients and quadrupole couplings", "method": {"name": "r²SCAN", "program": "dft", "known_error": "In our tests on 74 crystals, none a known magnet or with a U, 83 quadrupole couplings lay typically 10% from the measured ones, but small ones can be far off, and in four salts with nearly degenerate d orbitals Fe's Mössbauer splittings were mostly 1.6 to 3 times too large."}, "notes": ["The gradients are for atoms at rest. Vzz is the tensor's principal value of largest size. A coupling is the size of eQVzz/h, for the isotope's tabulated quadrupole moment Q (Stone, IAEA, INDC(NDS)-0833, 2021). A site's number counts its element's sites in the structure's order.", "The gradients are those of the magnetic state, whose order, uneven filling of the orbitals or slight distortion can give a site a gradient or an asymmetry that the structure's symmetry forbids. Where it makes a site's atoms differ, the largest is given. An NQR line leaves out the hyperfine field of that order, which would split it.", "The remaining notes are on the crystal's structure and ground state.", "r²SCAN can choose the wrong magnetic order, or give one to a crystal that really has none."], "caution": "Some of these results are doubtful; see the notes after them.", "structure": {"cell": {"a": 11.342, "b": 5.286, "c": 7.177, "beta": 124.22}, "sites": [["Sr", "4i", 0.0531, 0, 0.2865], ["Sr", "4i", 0.3197, 0, 0.9082], ["Co", "4i", 0.3719, 0, 0.3788], ["N", "4i", 0.1941, 0, 0.116], ["N", "4i", 0.4736, 0, 0.6832]], "relaxed_in": "r²SCAN", "starting_structure": "a calculated one from the Alexandria database"}, "values": {"sites": {"Sr1": {"Vzz_1e21_V_per_m2": -8.18, "asymmetry": 0.53, "isotope": "87Sr", "quadrupole_coupling_size_MHz": 60.3, "highest_NQR_line_MHz": 9.82}, "Sr2": {"Vzz_1e21_V_per_m2": 9.37, "asymmetry": 0.98, "isotope": "87Sr", "quadrupole_coupling_size_MHz": 69.1, "highest_NQR_line_MHz": 10.6}, "Co": {"Vzz_1e21_V_per_m2": -2.7, "asymmetry": 0.48, "Vzz_axis": "at 83° to its shortest bond (to N)", "isotope": "59Co", "quadrupole_coupling_size_MHz": 27.5, "highest_NQR_line_MHz": 5.74}, "N1": {"Vzz_1e21_V_per_m2": -1.31, "asymmetry": 0.77, "isotope": "14N", "quadrupole_coupling_size_MHz": 0.649, "highest_NQR_line_MHz": 0.611}, "N2": {"Vzz_1e21_V_per_m2": 3.57, "asymmetry": 0.04, "isotope": "14N", "quadrupole_coupling_size_MHz": 1.76, "highest_NQR_line_MHz": 1.34}}}, "ground_state": {"method": "r²SCAN", "program": "dft", "energy_above_hull_meV_per_atom": 50, "magnetic_order": "antiferromagnetic"}, "notes_on_the_results": {"notes": ["By Löwdin's projections, Co's d orbitals hold 7.51 electrons, and dxy + dx²−y² − (dxz + dyz)/2 − dz² is −0.12, with z along the axis of Vzz. These counts move charge from anions to cations, so they compare only between sites with like neighbours, and to about 0.03 electron. A positive imbalance makes Vzz more positive, but uneven p orbitals, which aren't counted, often outweigh it.", "Where the asymmetry is near 1, Vzz's sign and axis say little.", "The remaining notes are on the crystal's structure and ground state.", "The crystal lies 50 meV per atom above another structure of this formula, one built by analogy with a form of Sr₂NiN₂, in space group I4/mmm.", "Without a U, the gap in r²SCAN of a compound with moments on an open d shell can be several times too narrow."]}, "run_times": {"this_property": ["r²SCAN single point with electric field gradients (20 atoms, 144 k-points, spin-polarised): 71 s on 16 vCPUs (AMD EPYC).", "r²SCAN single point (20 atoms, 144 k-points, spin-polarised): 80 s on 16 vCPUs (AMD EPYC).", "Together these used 40 vCPU-minutes."]}}